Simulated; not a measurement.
{"title": "the first reaction of I₂ near the Ge–Si back bond of (*Si)GeI₃, on Si(111), with one H on each top Si atom", "sort": "an etchant's first reaction at a bond", "process": "chemical etching, by neutral molecules or atoms in a vacuum, with no ions, light or solvent", "equation": "the surface + I₂(g) → I (on its neighbour I73) + I (on the site's own Ge72), with the surface's Ge72–I73 parted, which frees I₂", "notation": "A star marks an atom that is bound to the rest of the solid, a dot a dangling bond, and (g) one molecule or atom in the gas.", "surface": "Si(111), with one H on each top Si atom. In place of one H, a further Ge atom with I, I and I was bound to the surface.", "molecules": ["I₂, iodine"], "method": {"slab": "The slab was cut from the bulk crystal, with 3 bilayers and an H-capped back. The lowest bilayer and its H are held. For this record DFT relaxed all but the 27 held atoms of the slab's 75 (GeSi₅₄H₁₇I₃), in a periodic cell of 11.53 by 11.53 Å at 120° (1.15 nm²) that is 30 Å high.", "dft": "Plane-wave PAW DFT in our DFT code, with a cutoff of 510 eV (around which the plane waves fade out), a 2×2 mesh of k-points shifted from Γ by 0.5 and 0.5 of a step, Gaussian smearing of 0.01 eV and a dipole correction. Each gas is one molecule in a box, at the same cutoff. Structures were converged on r²SCAN+rVV10's own forces, to 0.03 eV/Å unless a doubt says otherwise, by our optimiser, in which a learned potential only chooses the next point. Each energy is then a single point with a search for lower electronic states, magnetic ones included. The values in HSE06-D3(BJ), rev-vdW-DF2 and RPBE are such single points on r²SCAN+rVV10's structures, and not those methods' own minima or saddles. RPBE has no dispersion term, so can put a state that dispersion binds, as it does a large adsorbed molecule, far too high. VASP 6.6.1 repeated r²SCAN+rVV10's single points, with its own PAW datasets and a cutoff of 600 eV.", "search": "Paths were searched with the potential PET-MAD (PET-MAD-S 1.6, learned from r²SCAN without spin), with D3(BJ) added. From 3 choices of reacting atoms it relaxed 111 poses with the bonds half made, tried to climb from 16 of them to saddles, and drove the bonds from 26 other starts, and found 18 paths, repeats included. The choices were of these sorts: end on; side on. 4 of the lowest paths were then tried in DFT. The record gives one that runs downhill from the gas if there is one, and otherwise the lowest, preferring those without side reactions. Each saddle has a negative curvature in DFT, and was followed down on both sides. A lower path, or another reaction altogether, may exist. Any barrier between the gas and the path's start wasn't searched for in DFT. Beside those counts, a second search from 40 new starts, with another learned potential, offered DFT two further paths. The path that is given came from it. Paths that begin after some other reaction were refused. That was so for 4 of the first search's tries, so another reaction may come first.", "zero_point_terms": "They are harmonic, from the vibrations of 8 atoms at and around the reacting bonds, with all the others held.", "warnings": "The optimiser's points go through the program's interface for dynamics, which can warn of a trajectory's energy whenever the search jumps to an unrelated structure. A real change of electronic state at a given structure shows against its single point, and is then listed as a doubt."}, "known_errors": ["Where 17 saddles from the same search were set against experiments, mostly for small molecules on silicon and metals, r²SCAN+rVV10's energy from the gas was off by 0.38 eV on average (70% of their mean size), and too low in 16. Against seven measured activation energies of eliminations from silanes, halodisilanes and germanes in the gas, r²SCAN+rVV10 with zero-point terms was off by 0.18 eV on average (8%), and missed our mark on the changes between like reactions (0.28 eV off, or about 100% of their mean size). On those molecules ωB97M-V (7%) and CCSD(T) (5%) met our marks. The highest step of one atom's removal didn't predict the measured activation energies of eight whole etches of Si and SiO₂, and missed our mark. Three of those, all by halogens or their atoms, had a stage for which no path to a stable product was found, and the other five were off by 0.8 eV on average (about 80%).", "In a random 44 steps with a whole barrier, a harder search from another seed moved that by a mean 0.04 eV (3%), and lowered no highest saddle by over 0.05 eV, but in two it found only a barrier 0.3 or 0.5 eV (5 or 48%) higher. Of eight with a partial or stray path, it lowered one by 1.05 eV (75% of those barriers' mean). Of 11 with no barrier, it gave a saddle in one. ", "Energies are electronic ones, extrapolated to no smearing, with no zero-point, thermal or entropy terms and no spin–orbit coupling. They hold for this slab and coverage, and the slab's size wasn't varied for this case.", "Only this bond was searched, so the etchant may react more easily at another. "], "doubts": ["Some of these results are doubtful; see the notes after them."], "reacting_bonds": {"mechanism_searched": "A search for the cleavage of just this bond found no path from the whole etchant and surface. So this one asked only for one I–I bond's parting beside it, and the equation tells what followed.", "how_the_search_began": "end on", "bonds_to_break": ["I76–I77"], "pairs_that_the_search_drew_together": ["Si46–I76"]}, "outcome": "One saddle was found on the path.", "values": [{"quantity": "barrier", "definition": "The energy of the saddle less that of the path's start.", "eV": {"r²SCAN+rVV10": 1.04, "HSE06-D3(BJ)": 1.16, "rev-vdW-DF2": 0.86, "RPBE": 0.87, "r²SCAN+rVV10 in VASP": 1.04}, "agreement": "The slab's 3 methods with dispersion span 0.30 eV, or 29% of r²SCAN+rVV10's value.", "zero_point_term_to_add_eV": {"r²SCAN+rVV10": -0.01}}, {"quantity": "saddle's energy from the gas", "definition": "The energy of the saddle less that of the reactants apart. It's negative where the saddle lies below the gas's level.", "eV": {"r²SCAN+rVV10": 0.47, "HSE06-D3(BJ)": 0.41, "rev-vdW-DF2": 0.28, "RPBE": 1.01, "r²SCAN+rVV10 in VASP": 0.47}, "agreement": "The slab's 3 methods with dispersion agree on the sign, and span 0.19 eV, or 40% of r²SCAN+rVV10's value. RPBE, without dispersion, has the same sign as r²SCAN+rVV10.", "zero_point_term_to_add_eV": {"r²SCAN+rVV10": -0.01}}, {"quantity": "reverse barrier", "definition": "The energy of the saddle less that of the path's end.", "eV": {"r²SCAN+rVV10": 1.02, "HSE06-D3(BJ)": 1.13, "rev-vdW-DF2": 0.84, "RPBE": 0.89, "r²SCAN+rVV10 in VASP": 1.02}, "agreement": "The slab's 3 methods with dispersion span 0.29 eV, or 28% of r²SCAN+rVV10's value.", "zero_point_term_to_add_eV": {"r²SCAN+rVV10": -0.01}}, {"quantity": "largest rise", "definition": "Each method's own largest rise from one state to a later one, between the reactants and the products, among the states that it calculated. In r²SCAN+rVV10 it's from the path's start to the saddle.", "eV": {"r²SCAN+rVV10": 1.04, "HSE06-D3(BJ)": 1.16, "rev-vdW-DF2": 0.86, "RPBE": 1.01, "r²SCAN+rVV10 in VASP": 1.04}, "agreement": "The slab's 3 methods with dispersion span 0.30 eV, or 29% of r²SCAN+rVV10's value.", "zero_point_term_to_add_eV": {"r²SCAN+rVV10": -0.01}}, {"quantity": "adsorption energy", "definition": "The energy of the path's start less that of the reactants apart. It's negative where the gas binds, before it reacts. Only places near the reacting sites were searched.", "eV": {"r²SCAN+rVV10": -0.57, "HSE06-D3(BJ)": -0.75, "rev-vdW-DF2": -0.58, "RPBE": 0.14, "r²SCAN+rVV10 in VASP": -0.57}, "agreement": "The slab's 3 methods with dispersion agree on the sign, and span 0.18 eV, or 32% of r²SCAN+rVV10's value. RPBE, without dispersion, has the opposite sign to r²SCAN+rVV10.", "zero_point_term_to_add_eV": {"r²SCAN+rVV10": 0.01}}, {"quantity": "reaction energy", "definition": "The energy of the path's end less that of the reactants apart. It's negative where the step releases energy. The product is the minimum in which this path ends, and may not be the lowest.", "eV": {"r²SCAN+rVV10": -0.55, "HSE06-D3(BJ)": -0.72, "rev-vdW-DF2": -0.57, "RPBE": 0.12, "r²SCAN+rVV10 in VASP": -0.55}, "agreement": "The slab's 3 methods with dispersion agree on the sign, and span 0.17 eV, or 31% of r²SCAN+rVV10's value. RPBE, without dispersion, has the opposite sign to r²SCAN+rVV10.", "zero_point_term_to_add_eV": {"r²SCAN+rVV10": 0.01}}], "rate_constants": {"about": "log₁₀ of rates in s⁻¹ over one saddle at one site, by harmonic transition-state theory. Each takes its method's energies, and r²SCAN+rVV10's quantum vibrations of the atoms that the zero-point terms cover, with those under 50 cm⁻¹ raised to that. The spread is that of the methods with dispersion. It isn't the whole error, since tunnelling, other paths, anharmonic motion and the other atoms' entropy are left out. None is given where a barrier is too low for the theory, or from a molecule that the method binds by under 3kT. They haven't been checked against measurements, and aren't rates of growth or etching.", "tables": [{"of": "From the gas over the saddle. It's for a free site and an ideal gas at 1 Torr, and holds while adsorbed molecules mostly desorb again. None is given where they would mostly fill the site.", "rates": [{"celsius": 25, "log10_per_second": {"r²SCAN+rVV10": -6.6, "HSE06-D3(BJ)": null, "rev-vdW-DF2": -3.4, "RPBE": -15.9}}, {"celsius": 250, "log10_per_second": {"r²SCAN+rVV10": -2.9, "HSE06-D3(BJ)": -2.3, "rev-vdW-DF2": -1.1, "RPBE": -8.2}, "spread_in_decades": 1.8}, {"celsius": 600, "log10_per_second": {"r²SCAN+rVV10": -0.8, "HSE06-D3(BJ)": -0.4, "rev-vdW-DF2": 0.3, "RPBE": -3.9}, "spread_in_decades": 1.1}]}, {"of": "From the path's start over the saddle. The molecule can desorb instead, so this doesn't rank gases by how readily they react.", "rates": [{"celsius": 25, "log10_per_second": {"r²SCAN+rVV10": -5.0, "HSE06-D3(BJ)": -7.0, "rev-vdW-DF2": -1.9, "RPBE": null}, "spread_in_decades": 5.1}, {"celsius": 250, "log10_per_second": {"r²SCAN+rVV10": 2.6, "HSE06-D3(BJ)": 1.4, "rev-vdW-DF2": 4.3, "RPBE": null}, "spread_in_decades": 2.9}, {"celsius": 600, "log10_per_second": {"r²SCAN+rVV10": 6.6, "HSE06-D3(BJ)": 5.9, "rev-vdW-DF2": 7.6, "RPBE": null}, "spread_in_decades": 1.7}]}, {"of": "Backwards from the path's end over the saddle.", "rates": [{"celsius": 25, "log10_per_second": {"r²SCAN+rVV10": -4.7, "HSE06-D3(BJ)": -6.5, "rev-vdW-DF2": -1.7, "RPBE": -2.5}, "spread_in_decades": 4.8}, {"celsius": 250, "log10_per_second": {"r²SCAN+rVV10": 2.7, "HSE06-D3(BJ)": 1.7, "rev-vdW-DF2": 4.4, "RPBE": 4.0}, "spread_in_decades": 2.7}, {"celsius": 600, "log10_per_second": {"r²SCAN+rVV10": 6.7, "HSE06-D3(BJ)": 6.0, "rev-vdW-DF2": 7.7, "RPBE": 7.4}, "spread_in_decades": 1.7}]}]}, "states": {"about": "All of these are r²SCAN+rVV10's, unless a key names another method. An atom's number is its place in the cell, and a bonded neighbour is any atom within about 1.3 times the sum of the covalent radii, which at a saddle can be a mere contact. Energies count from the surface before the step, with any arriving gas far away. An imaginary wavenumber is from DFT's curvature along a direction that the optimiser's model gave, so its size is a lower limit. Bader's charges are left out where their basins were doubtful, and on a slab with covalent bonds between like atoms, where their signs can mislead. Löwdin's are on another scale, and are too positive by the electrons that their orbitals miss, as their mean shows. A slab's gap and edges are those of the whole thin slab at its k-points, surface states and underside included, so they aren't the material's own. Those points omit Γ, so they can overstate even the slab's gap, and serve only to compare states. Where a molecule has no bound empty level, its LUMO is a state of its box. The dipole is the whole cell's, and is positive where its positive end is on top.", "in_order": [{"state": "the surface before the step", "is": "a minimum", "bonded_neighbours_Å": {"Si46": "Si45 2.36, Si37 2.36, Si43 2.36, Ge72 2.45"}, "loewdin_charges_e": {"Si46": 0.07, "mean of all atoms": 0.04}, "gap_eV": {"r²SCAN+rVV10": 1.41, "HSE06-D3(BJ)": 1.84}, "band_edges_from_the_vacuum_eV": {"r²SCAN+rVV10": {"highest_filled": -5.54, "lowest_empty": -4.14}, "HSE06-D3(BJ)": {"highest_filled": -5.79, "lowest_empty": -3.95}}, "dipole_e_Å": -0.32}, {"state": "the arriving gas", "is": "a molecule of I₂", "lengths_Å": {"I76–I77": 2.67}, "bonded_neighbours_Å": {"I76": "I77 2.67", "I77": "I76 2.67"}, "loewdin_charges_e": {"I76": 0.04, "I77": 0.04, "mean of all atoms": 0.04}, "homo_lumo_gap_eV": {"r²SCAN+rVV10": 2.19, "HSE06-D3(BJ)": 2.99}}, {"state": "the path's start", "is": "a minimum", "energy_eV": -0.57, "lengths_Å": {"I76–I77": 2.72, "Si46–I76": 5.81}, "bonded_neighbours_Å": {"Si46": "Si43 2.36, Si45 2.36, Si37 2.36, Ge72 2.46", "I76": "I77 2.72", "I77": "I76 2.72"}, "loewdin_charges_e": {"Si46": 0.07, "I76": 0.0, "I77": -0.03, "mean of all atoms": 0.04}, "gap_eV": {"r²SCAN+rVV10": 1.32, "HSE06-D3(BJ)": 1.79}, "dipole_e_Å": -0.38}, {"state": "the saddle", "is": "a saddle", "energy_eV": 0.47, "lengths_Å": {"I76–I77": 2.97, "Si46–I76": 4.88}, "imaginary_wavenumber_per_cm": 120, "bonded_neighbours_Å": {"Si46": "Si37 2.36, Si45 2.36, Si43 2.37, Ge72 2.52", "I76": "I77 2.97", "I77": "I76 2.97, I73 2.98"}, "loewdin_charges_e": {"Si46": 0.09, "I76": -0.19, "I77": 0.0, "mean of all atoms": 0.04}, "gap_eV": {"r²SCAN+rVV10": 1.05, "HSE06-D3(BJ)": 1.5}, "dipole_e_Å": -0.51, "other_bonds_since_the_reactants": "I73–I77 formed, and Ge72–I73 parted"}, {"state": "the path's end", "is": "a minimum", "energy_eV": -0.55, "lengths_Å": {"I76–I77": 3.66, "Si46–I76": 4.28}, "bonded_neighbours_Å": {"Si46": "Si37 2.36, Si45 2.36, Si43 2.36, Ge72 2.48", "I76": "Ge72 2.56", "I77": "I73 2.72"}, "loewdin_charges_e": {"Si46": 0.07, "I76": -0.05, "I77": -0.03, "mean of all atoms": 0.04}, "gap_eV": {"r²SCAN+rVV10": 1.3, "HSE06-D3(BJ)": 1.77}, "dipole_e_Å": -0.38, "other_bonds_since_the_reactants": "Ge72–I76 and I73–I77 formed, and Ge72–I73 parted"}]}, "structures": {"about": "Positions in Å of the reacting groups and the atoms that hold them, with the vacuum along +z. The minima and saddles are r²SCAN+rVV10's. The slab is periodic in its plane, so two bonded atoms may be printed a cell apart.", "the path's start": "Si37 5.78 5.55 13.83; Si43 1.91 5.56 13.80; Si45 3.84 2.19 13.83; Si46 3.83 4.44 14.56; Ge72 3.82 4.44 17.03; I73 3.47 6.72 18.15; I76 3.85 0.09 18.43; I77 5.89 -1.72 18.48", "the saddle": "Si37 5.80 5.56 13.84; Si43 1.89 5.54 13.79; Si45 3.85 2.20 13.83; Si46 3.84 4.44 14.57; Ge72 3.83 4.43 17.09; I73 3.33 7.63 18.23; I76 4.33 1.21 18.19; I77 6.71 -0.58 18.22", "the path's end": "Si37 5.79 5.56 13.83; Si43 1.90 5.55 13.84; Si45 3.85 2.20 13.82; Si46 3.85 4.44 14.57; Ge72 3.87 4.43 17.05; I73 3.81 8.79 18.45; I76 4.23 2.15 18.17; I77 7.55 0.63 18.48"}, "notes_on_the_results": {"doubts": ["By the path's end, Ge72–I73 parted too. The search didn't ask for that, and the energies include it."]}, "run_times": ["relaxations with the learned potential PET-MAD and D3(BJ) (75 atoms): 27 s on 8 vCPUs (Intel Xeon).", "r²SCAN+rVV10 relaxation in our DFT code, with the learned potential PET-MAD choosing the steps, 13 runs (72 to 77 atoms): 32 to 140 s each on 16 vCPUs (AMD EPYC, Intel Xeon, Intel Xeon 6975P-C).", "r²SCAN+rVV10 single point in our DFT code, with a search for lower electronic states, 16 runs (72 to 77 atoms): 50 to 185 s each on 16 vCPUs (AMD EPYC, AMD EPYC 9755, Intel Xeon).", "search for the step's paths with the learned potential PET-MAD and D3(BJ), 2 runs (77 atoms): 2,159 to 2,888 s each on 16 vCPUs (AMD EPYC, Intel Xeon).", "starts for a second search with the learned potential PET-MAD and D3(BJ), 2 runs (77 atoms): 151 to 191 s each on 8 vCPUs (Intel Xeon).", "searches for saddles and their ends with a learned potential, and not DFT, 2 runs (77 atoms): 186 to 218 s each on one shared H100.", "single points on a second search's paths with the learned potential PET-MAD and D3(BJ), 2 runs (77 atoms): 37 to 82 s each on 4 vCPUs (AMD EPYC, Intel Xeon).", "r²SCAN+rVV10 relaxation of a molecule in our DFT code, with the learned potential PET-MAD choosing the steps, 3 runs (2 to 5 atoms): 13 to 33 s each on 8 vCPUs (AMD EPYC, AMD EPYC 9755).", "r²SCAN+rVV10 single point of a molecule in our DFT code, with a search for lower electronic states, 3 runs (2 to 5 atoms): 11 to 55 s each on 8 vCPUs (AMD EPYC, AMD EPYC 9755, Intel Xeon).", "r²SCAN+rVV10 search for saddles and their ends in our DFT code, with the learned potential PET-MAD choosing the steps, 2 runs (77 atoms): 1,273 to 5,303 s each on 16 vCPUs (AMD EPYC, Intel Xeon).", "search for the lowest product with the learned potential PET-MAD and D3(BJ) (77 atoms): 118 s on 16 vCPUs (AMD EPYC).", "first guesses at the step's saddles with the learned potential PET-MAD and D3(BJ) (77 atoms): 209 s on 16 vCPUs (AMD EPYC).", "relaxations with a learned potential, and not DFT (72 atoms): 16 s on one shared H100.", "checks of the proposed structures with the learned potential PET-MAD and D3(BJ) (77 atoms): 28 s on 8 vCPUs (AMD EPYC).", "rev-vdW-DF2 single point of a molecule in our DFT code, with a search for lower electronic states, 2 runs (2 to 5 atoms): 9 to 21 s each on 8 vCPUs (AMD EPYC, AMD EPYC 9755).", "RPBE single point of a molecule in our DFT code, with a search for lower electronic states, 2 runs (2 to 5 atoms): 6 to 13 s each on 8 vCPUs (AMD EPYC, AMD EPYC 9755).", "HSE06-D3(BJ) single point of a molecule in our DFT code, with a search for lower electronic states, 2 runs (2 to 5 atoms): 19 to 60 s each on 8 vCPUs (AMD EPYC 9755).", "ωB97M-V single point of a molecule in our DFT code, with a search for lower electronic states, 2 runs (2 to 5 atoms): 84 to 92 s each on 8 vCPUs (AMD EPYC 9755).", "rev-vdW-DF2 single point in our DFT code, with a search for lower electronic states, 3 runs (72 to 77 atoms): 56 to 99 s each on 16 vCPUs (AMD EPYC 9755, Intel Xeon, Intel Xeon 6975P-C).", "RPBE single point in our DFT code, with a search for lower electronic states, 3 runs (72 to 77 atoms): 31 to 65 s each on 16 vCPUs (AMD EPYC, Intel Xeon, Intel Xeon 6975P-C).", "HSE06-D3(BJ) single point in our DFT code, with a search for lower electronic states, 3 runs (72 to 77 atoms): 185 to 377 s each on 16 vCPUs (AMD EPYC, Intel Xeon).", "ωB97M-V single point in our DFT code, with a search for lower electronic states, 3 runs (72 to 77 atoms): 1,714 to 2,737 s each on 16 vCPUs (AMD EPYC, Intel Xeon).", "r²SCAN+rVV10 force constants by finite differences in our DFT code, 7 runs (72 to 77 atoms): 208 to 731 s each on 16 vCPUs (AMD EPYC, AMD EPYC 9755, Intel Xeon, Intel Xeon 6975P-C).", "r²SCAN+rVV10 force constants by finite differences in our DFT code, 2 runs (2 to 5 atoms): 20 to 137 s each on 8 vCPUs (AMD EPYC, AMD EPYC 9755).", "rev-vdW-DF2 single points on 3 structures in our DFT code, with a search for lower electronic states (77 atoms): 179 s on 16 vCPUs (AMD EPYC).", "RPBE single points on 3 structures in our DFT code, with a search for lower electronic states (77 atoms): 148 s on 16 vCPUs (AMD EPYC).", "HSE06-D3(BJ) single points on 3 structures in our DFT code, with a search for lower electronic states (77 atoms): 1,643 s on 16 vCPUs (Intel Xeon).", "search for open lines to the bond with the learned potential PET-MAD and D3(BJ) (77 atoms): 198 s on 16 vCPUs (Intel Xeon)."]}